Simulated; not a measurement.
{"formula": "Rb2U2O7", "space_group": "P2_1/c", "property": "effective masses", "method": {"name": "r²SCAN without spin–orbit coupling or phonons, as the bare bands' conductivity masses, averaged over each edge's carriers at 300 K", "program": "The DFT code and BoltzTraP2 26.3.1"}, "notes": ["A carrier's mass is the harmonic mean over directions.", "The distance to the next band is the least at one k-point, among the states within 0.1 eV of the edge.", "Values are capped at 50 mₑ. A heavier mass is only rough, and the interpolation's noise can make it far too light.", "In reality an actinide's 5f bands are much changed by spin–orbit coupling and by correlation, which are left out, so the figures for any edge that is made of them are only a rough guide.", "The remaining notes are on the crystal's structure and ground state.", "A real form can lie above another if it is made at high pressure or temperature. DFT can also misrank two forms, as r²SCAN puts rutile above anatase, and hcp Co above bcc.", "Where empty 5f levels set the gap, that in r²SCAN can be far narrower than a hybrid functional's, and we haven't tested it against measurement.", "With spin–orbit coupling a gap in r²SCAN is usually too narrow, so it needn't be nearer the real one than the gap without."], "caution": "Some of these results are doubtful; see the notes after them.", "values": {"electron_mass_mₑ": 6.9, "electron_masses_by_direction_mₑ": {"along b": 4.3, "along c": 5.0, "normal to the bc plane": "over 50"}, "electron_density_of_states_mass_mₑ": 11, "effective_density_of_conduction_states_at_300_K_per_cm3": 9.6e+20, "conduction_bottom_at": "Γ", "distance_to_the_next_conduction_band_eV": 0.0, "hole_mass_mₑ": 3.6, "hole_masses_by_direction_mₑ": {"at 2° from the normal to the bc plane": 2.7, "at 2° from c": 4.0, "along b": 4.8}, "hole_density_of_states_mass_mₑ": 3.6, "effective_density_of_valence_states_at_300_K_per_cm3": 1.7e+20, "valence_top_at": "Γ", "distance_to_the_next_valence_band_eV": 0.07}, "structure": {"cell": {"a": 7.382, "b": 8.045, "c": 6.99, "beta": 108.72}, "sites": [["Rb", "4e", 0.4932, 0.1195, 0.2268], ["U", "4e", 0.0067, 0.6217, 0.7776], ["O", "2a", 0, 0, 0], ["O", "4e", 0.0153, 0.6387, 0.1092], ["O", "4e", 0.2587, 0.1371, 0.8087], ["O", "4e", 0.2729, 0.6193, 0.8665]], "relaxed_in": "r²SCAN", "starting_structure": "a measured one from the Crystallography Open Database"}, "ground_state": {"method": "r²SCAN", "program": "dft", "energy_above_hull_meV_per_atom": 12, "magnetic_order": "none"}, "notes_on_the_results": {"notes": ["Electrons, whose edge lies at Γ: 4.27 mₑ along b, 5.04 along c and over 330 normal to the bc plane, with a harmonic mean of 6.89. Their density-of-states mass, with all bands and valleys, is 11.4 mₑ. At the edge's own wavevector, the next band lies 0.01 eV higher. Among the states within 0.1 eV of the edge, that vertical distance falls to zero.", "A check of the slopes at some points suggests that the interpolation makes the electrons about 9% too heavy.", "The remaining notes are on the crystal's structure and ground state.", "The crystal lies 12 meV per atom above another structure of this formula, one built by analogy with a form of Ba₂U₂O₇, in space group Imma."], "on_the_method": {"known_error": "We have no test on bands as narrow as its electrons' and holes', whose masses depend strongly on the functional, and whose real carriers often hop as small polarons."}}, "run_times": {"this_property": ["r²SCAN single point with band energies, 5 runs (22 atoms, 24 k-points): from 16 s (bands at 50 k-points) to 46 s (bands at 257 k-points) on 16 vCPUs (AMD EPYC), summing to 3.2 min.", "r²SCAN single point with band energies, 2 runs (22 atoms, 24 k-points): 26 s (bands at 1 k-point) and 27 s (bands at 5 k-points) on 4 vCPUs (AMD EPYC).", "BoltzTraP2, band interpolation and Boltzmann transport (22 atoms, 12 bands, 568 irreducible k-points): 30 s on 4 vCPUs (Intel Xeon).", "Together these used 56 vCPU-minutes."]}}